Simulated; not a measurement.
{"material": "SrTiO₃/PbSnO₃ on KTaO₃(001)", "family": "junctions of perovskite oxides", "design": {"substrate": "KTaO3", "face": "001", "first": "SrTiO3", "second": "PbSnO3"}, "junction": "SrTiO₃/PbSnO₃ on KTaO₃(001)", "structure": "perovskite", "substrate": "KTaO₃", "face": "(001)", "method": {"program": "dft", "version": "0.2.0 for most permittivities and relaxations of superlattices", "settings": "PAW at 520 eV. Each layer is relaxed in r²SCAN as a strained bulk crystal. Its band edges are those of a dielectric-dependent hybrid, which is PBE0 with its share of exact exchange set once to the inverse of the layer's electronic permittivity in r²SCAN. r²SCAN adds the shifts from a finer k-mesh and from spin–orbit coupling. The potentials at the atoms of an r²SCAN superlattice line up the two layers, whose middles are held while the interfaces relax, and the barriers are the mean of its two interfaces'."}, "check_against_measurements": {"summary": "The barrier for holes was compared with five measured junctions (Schafranek et al., 2011; Treske et al., 2015; Baniecki et al., 2017; Kim et al., 2019; Hoffmann et al., 2026), which are too few for a verdict. Two of the five are photoemission values that their authors think 0.3 and 0.4 eV too small, and two more junctions were left out since laboratories disagree. Its mean error was 0.58 eV in a value, more than the measured values' mean size of 0.34 eV, and 0.43 eV in a change between two junctions, which beats predicting no change (0.73 eV) only through one of the five. Two barriers calculated as 1.1 eV were measured as 0.16 and 0.30 eV, and one calculated as −0.54 eV as 0.15 eV. HSE06, which hadn't been chosen beforehand, did better on the same five, with 0.37 eV in a value and 0.16 eV in a change. The barrier for electrons did worse than predicting no change, with a mean error of 1.2 eV on six junctions, whose values were derived from valence offsets and gaps, or from tunnelling fits that their authors call underestimates (Kim et al., 2017 and 2019; Cho et al., 2021). Alloys and the gaps are unchecked.", "properties": {"barrier for holes": {"bar": "missed, with too few cases, an error in a change of 0.43 eV, against a bar of 0.35 and 0.73 for predicting no change, and an error in a value of 0.58 eV, against a bar of 0.17", "least_change_taken_as_resolved": "0.75 eV"}}, "failed": {"barrier for electrons": "an error in a change of 0.83 eV, against a bar of 0.13 and 0.27 for predicting no change"}}, "warnings": "An alloy is one small ordered cell, the interfaces are undoped, and the atoms don't vibrate. Whether a layer could be grown, or would relax its strain, separate or take another structure, is untested. Each bulk layer keeps a centre of inversion, so a ferroelectric is calculated unpolarised. The superlattice's free planes can polarise. In five junctions with a titanate, barring their moves in the plane changed the r²SCAN line-up by up to 0.05 eV. Relaxed in the DFT code's r²SCAN, eleven alloys' lattice constants lay from 0.1% below to 0.8% above the interpolated ones, so an alloy's strains can be out by that much. Two B cations in equal amounts are in rock-salt order, whose gap may be far from a random alloy's. The layers share an AO plane at one interface and a BO₂ plane at the other, and the barriers are the mean of the two. Those planes leave no charge even where the cations' valences differ, so any electron gas is left out.", "definitions": "The barrier for electrons is the second layer's conduction edge less the first's, and that for holes is the first's valence edge less the second's. Of the four methods, the last is the result, and the only one that the check against measurements speaks of. The substrate only sets the lattice in the plane. Strain is positive under tension, against a lattice that in an alloy is interpolated linearly between calculated ones.", "barriers_from_the_first_layer_into_the_second_eV": {"r²SCAN": {"electrons": 0.272, "holes": -0.129}, "HSE06": {"electrons": 0.026, "holes": -0.292}, "dielectric-dependent hybrid": {"electrons": 0.049, "holes": -0.228}, "that hybrid with spin–orbit coupling": {"electrons": 0.027, "holes": -0.215}}, "calculated_alignment": "between straddling and staggered, as one barrier is under 0.1 eV", "layers": [{"material": "SrTiO₃", "is_an_ordered_model_of_an_alloy": false, "strains_along_the_cell_vectors_in_the_plane_percent": [2.15, 2.15], "principal_strains_in_the_plane_percent": [2.15, 2.15], "strain_along_the_growth_percent": -1.34, "mean_bonds_A": {"Ti–O": 1.976}, "mean_B_O_B_angles_degrees": {"in the plane": 174.3, "across the plane": 171.3}, "electronic_permittivity_r2scan": 5.69, "share_of_exact_exchange": 0.176, "orbitals_of_the_edges_r2scan": {"valence": {"O 2p": 0.998}, "conduction": {"O 2p": 0.008, "Ti 3d": 0.992}}, "gap_eV": {"r²SCAN": 2.226, "HSE06": 3.309, "dielectric-dependent hybrid": 3.376, "that hybrid with spin–orbit coupling": 3.371}, "structure_before_relaxing_A": {"symbols": ["O", "O", "O", "O", "O", "O", "O", "O", "O", "O", "O", "O", "Ti", "Ti", "Ti", "Ti", "Sr", "Sr", "Sr", "Sr"], "cell": [[5.643, 0.0, 0.0], [0.0, 5.643, 0.0], [0.0, 0.0, 7.712735]], "positions": [[1.269675, 1.551825, -0.192821], [4.091175, 1.269675, 0.192821], [1.551825, 4.373325, -0.192821], [4.373325, 4.091175, 0.192821], [0.282146, 0.0, 1.928184], [2.539354, 2.8215, 1.928184], [1.269675, 1.551825, 4.049189], [4.091175, 1.269675, 3.663546], [1.551825, 4.373325, 4.049189], [4.373325, 4.091175, 3.663546], [-0.282146, 0.0, 5.784551], [3.103646, 2.8215, 5.784551], [0.0, 0.0, 0.0], [2.8215, 2.8215, 0.0], [0.0, 0.0, 3.856367], [2.8215, 2.8215, 3.856367], [2.8215, 0.0, 1.928184], [0.0, 2.8215, 1.928184], [2.8215, 0.0, 5.784551], [0.0, 2.8215, 5.784551]]}, "structure_after_relaxing_A": {"symbols": ["O", "O", "O", "O", "O", "O", "O", "O", "O", "O", "O", "O", "Ti", "Ti", "Ti", "Ti", "Sr", "Sr", "Sr", "Sr"], "cell": [[5.643, 0.0, 0.0], [0.0, 5.643, 0.0], [0.0, 0.0, 7.70737]], "positions": [[1.410666, 1.41084, 7.608095], [4.232166, 1.41066, 0.099275], [1.410834, 4.23234, 7.608095], [4.232334, 4.23216, 0.099275], [0.146539, 3e-05, 1.926843], [2.674961, 2.82153, 1.926843], [1.410666, 1.41084, 3.95296], [4.232166, 1.41066, 3.75441], [1.410834, 4.23234, 3.95296], [4.232334, 4.23216, 3.75441], [5.496461, -3e-05, 5.780528], [2.968039, 2.82147, 5.780528], [0.0, 0.0, 0.0], [2.8215, 2.8215, 0.0], [0.0, -0.0, 3.853685], [2.8215, 2.8215, 3.853685], [2.817383, -4.8e-05, 1.926843], [0.004117, 2.821452, 1.926843], [2.825617, 4.8e-05, 5.780528], [-0.004117, 2.821548, 5.780528]]}}, {"material": "PbSnO₃", "is_an_ordered_model_of_an_alloy": false, "strains_along_the_cell_vectors_in_the_plane_percent": [-2.01, -2.01], "principal_strains_in_the_plane_percent": [-2.01, -2.01], "strain_along_the_growth_percent": 2.45, "mean_bonds_A": {"Sn–O": 2.056}, "mean_B_O_B_angles_degrees": {"in the plane": 157.0, "across the plane": 168.1}, "electronic_permittivity_r2scan": 5.57, "share_of_exact_exchange": 0.18, "orbitals_of_the_edges_r2scan": {"valence": {"O 2p": 0.755, "Pb 6s": 0.226, "Pb 6p": 0.008}, "conduction": {"O 2s": 0.135, "O 2p": 0.243, "Sn 5s": 0.579, "Pb 6s": 0.041}}, "gap_eV": {"r²SCAN": 2.37, "HSE06": 3.043, "dielectric-dependent hybrid": 3.196, "that hybrid with spin–orbit coupling": 3.183}, "structure_before_relaxing_A": {"symbols": ["O", "O", "O", "O", "O", "O", "O", "O", "O", "O", "O", "O", "Sn", "Sn", "Sn", "Sn", "Pb", "Pb", "Pb", "Pb"], "cell": [[5.643, 0.0, 0.0], [0.0, 5.643, 0.0], [0.0, 0.0, 8.244038]], "positions": [[1.269675, 1.551825, -0.206112], [4.091175, 1.269675, 0.206112], [1.551825, 4.373325, -0.206112], [4.373325, 4.091175, 0.206112], [0.282134, 0.0, 2.061009], [2.539366, 2.8215, 2.061009], [1.551825, 1.269675, 4.328131], [4.373325, 1.551825, 3.915906], [1.269675, 4.091175, 4.328131], [4.091175, 4.373325, 3.915906], [-0.282134, 0.0, 6.183028], [3.103634, 2.8215, 6.183028], [0.0, 0.0, 0.0], [2.8215, 2.8215, 0.0], [0.0, 0.0, 4.122019], [2.8215, 2.8215, 4.122019], [2.8215, 0.0, 2.061009], [0.0, 2.8215, 2.061009], [2.8215, 0.0, 6.183028], [0.0, 2.8215, 6.183028]]}, "structure_after_relaxing_A": {"symbols": ["O", "O", "O", "O", "O", "O", "O", "O", "O", "O", "O", "O", "Sn", "Sn", "Sn", "Sn", "Pb", "Pb", "Pb", "Pb"], "cell": [[5.643, 0.0, 0.0], [0.0, 5.643, 0.0], [0.0, -0.065002, 8.343797]], "positions": [[1.131389, 1.623586, 8.243473], [3.952889, 1.132911, 0.100324], [1.690111, 4.445086, 8.243473], [4.511611, 3.954411, 0.100324], [0.217048, -0.016251, 2.085949], [2.604452, 2.805249, 2.085949], [1.690111, 1.10041, 4.272222], [4.511611, 1.656087, 4.071575], [1.131389, 3.92191, 4.272222], [3.952889, 4.477587, 4.071575], [5.425952, -0.048752, 6.257847], [3.038548, 2.772748, 6.257847], [-0.0, -0.0, 0.0], [2.8215, 2.8215, 0.0], [0.0, -0.032501, 4.171898], [2.8215, 2.788999, 4.171898], [2.759022, -0.016251, 2.085949], [0.062478, 2.805249, 2.085949], [2.883978, -0.048752, 6.257847], [-0.062478, 2.772748, 6.257847]]}}], "superlattice": {"thicknesses_A": {"PbSnO₃": 22.9, "SrTiO₃": 25.0}, "atoms_held": [1, 3, 6, 8, 11, 14, 17, 20, 23, 26, 29, 31, 34, 36, 39, 42, 45, 48, 51, 53, 56, 59, 63, 66, 70, 73, 76, 79, 82, 85, 89, 92, 95, 98, 102, 105, 108, 111, 115, 118], "structure_before_relaxing_A": {"symbols": ["O", "O", "O", "O", "O", "O", "O", "O", "O", "O", "O", "O", "O", "O", "O", "O", "O", "O", "O", "O", "O", "O", "O", "O", "O", "O", "O", "O", "O", "O", "O", "O", "O", "Sn", "Sn", "Sn", "Sn", "Sn", "Sn", "Sn", "Sn", "Sn", "Sn", "Sn", "Pb", "Pb", "Pb", "Pb", "Pb", "Pb", "Pb", "Pb", "Pb", "Pb", "Pb", "O", "O", "O", "O", "O", "O", "O", "O", "O", "O", "O", "O", "O", "O", "O", "O", "O", "O", "O", "O", "O", "O", "O", "O", "O", "O", "O", "O", "O", "O", "O", "O", "O", "O", "O", "O", "O", "O", "O", "Ti", "Ti", "Ti", "Ti", "Ti", "Ti", "Ti", "Ti", "Ti", "Ti", "Ti", "Ti", "Ti", "Sr", "Sr", "Sr", "Sr", "Sr", "Sr", "Sr", "Sr", "Sr", "Sr", "Sr", "Sr", "Sr"], "cell": [[5.643, 0.0, 0.0], [0.0, 5.643, 0.0], [0.0, -0.178756, 47.994394]], "positions": [[1.131389, 1.509833, 47.89407], [1.131389, 1.623586, 8.243473], [1.131389, 1.558584, 16.58727], [3.952889, 1.067909, 8.444121], [3.952889, 1.002907, 16.787918], [1.690111, 4.331333, 47.89407], [1.690111, 4.445086, 8.243473], [1.690111, 4.380084, 16.58727], [4.511611, 3.889409, 8.444121], [4.511611, 3.824407, 16.787918], [0.217048, 5.626749, 2.085949], [0.217048, 5.561747, 10.429746], [0.217048, 5.496745, 18.773543], [2.604452, 2.805249, 2.085949], [2.604452, 2.740247, 10.429746], [2.604452, 2.675245, 18.773543], [1.690111, 1.10041, 4.272222], [1.690111, 1.035408, 12.616019], [1.690111, 0.970406, 20.959816], [4.511611, 1.656087, 4.071575], [4.511611, 1.591085, 12.415372], [4.511611, 1.526083, 20.759169], [1.131389, 3.92191, 4.272222], [1.131389, 3.856908, 12.616019], [1.131389, 3.791906, 20.959816], [3.952889, 4.477587, 4.071575], [3.952889, 4.412585, 12.415372], [3.952889, 4.347583, 20.759169], [5.425952, 5.594248, 6.257847], [5.425952, 5.529246, 14.601644], [3.038548, 2.772748, 6.257847], [3.038548, 2.707746, 14.601644], [3.038548, 2.642744, 22.945441], [-0.0, 0.0, 0.0], [-0.0, 5.577998, 8.343797], [-0.0, 5.512996, 16.687594], [2.8215, 2.756498, 8.343797], [2.8215, 2.691496, 16.687594], [-0.0, 5.610499, 4.171898], [-0.0, 5.545497, 12.515695], [-0.0, 5.480495, 20.859492], [2.8215, 2.788999, 4.171898], [2.8215, 2.723997, 12.515695], [2.8215, 2.658995, 20.859492], [2.759022, 5.626749, 2.085949], [2.759022, 5.561747, 10.429746], [2.759022, 5.496745, 18.773543], [0.062478, 2.805249, 2.085949], [0.062478, 2.740247, 10.429746], [0.062478, 2.675245, 18.773543], [2.883978, 5.594248, 6.257847], [2.883978, 5.529246, 14.601644], [5.580522, 2.772748, 6.257847], [5.580522, 2.707746, 14.601644], [5.580522, 2.642744, 22.945441], [1.410666, 1.232084, 24.773009], [1.410666, 1.232084, 32.480379], [1.410666, 1.232084, 40.187749], [4.232166, 1.231904, 24.971559], [4.232166, 1.231904, 32.678929], [4.232166, 1.231904, 40.386299], [4.232166, 1.41066, 0.099275], [1.410834, 4.053584, 24.773009], [1.410834, 4.053584, 32.480379], [1.410834, 4.053584, 40.187749], [4.232334, 4.053404, 24.971559], [4.232334, 4.053404, 32.678929], [4.232334, 4.053404, 40.386299], [4.232334, 4.23216, 0.099275], [0.146539, 5.464274, 26.799127], [0.146539, 5.464274, 34.506497], [0.146539, 5.464274, 42.213867], [2.674961, 2.642775, 26.799127], [2.674961, 2.642775, 34.506497], [2.674961, 2.642775, 42.213867], [1.410666, 1.232084, 28.825244], [1.410666, 1.232084, 36.532614], [1.410666, 1.232084, 44.239984], [4.232166, 1.231904, 28.626694], [4.232166, 1.231904, 36.334064], [4.232166, 1.231904, 44.041434], [1.410834, 4.053584, 28.825244], [1.410834, 4.053584, 36.532614], [1.410834, 4.053584, 44.239984], [4.232334, 4.053404, 28.626694], [4.232334, 4.053404, 36.334064], [4.232334, 4.053404, 44.041434], [5.496461, 5.464214, 22.945442], [5.496461, 5.464215, 30.652812], [5.496461, 5.464214, 38.360182], [5.496461, 5.464214, 46.067552], [2.968039, 2.642715, 30.652812], [2.968039, 2.642715, 38.360182], [2.968039, 2.642715, 46.067552], [-0.0, 5.464244, 24.872284], [-0.0, 5.464244, 32.579654], [-0.0, 5.464244, 40.287024], [2.8215, 2.642744, 24.872284], [2.8215, 2.642744, 32.579654], [2.8215, 2.642744, 40.287024], [2.8215, 2.8215, -0.0], [-0.0, 5.464244, 28.725969], [-0.0, 5.464244, 36.433339], [-0.0, 5.464244, 44.140709], [2.8215, 2.642744, 28.725969], [2.8215, 2.642744, 36.433339], [2.8215, 2.642744, 44.140709], [2.817383, 5.464196, 26.799127], [2.817383, 5.464196, 34.506497], [2.817383, 5.464196, 42.213867], [0.004117, 2.642696, 26.799127], [0.004117, 2.642696, 34.506497], [0.004117, 2.642696, 42.213867], [2.825617, 5.464292, 22.945442], [2.825617, 5.464292, 30.652812], [2.825617, 5.464292, 38.360182], [2.825617, 5.464292, 46.067552], [5.638883, 2.642793, 30.652812], [5.638883, 2.642793, 38.360182], [5.638883, 2.642793, 46.067552]]}, "structure_after_relaxing_A": {"symbols": ["O", "O", "O", "O", "O", "O", "O", "O", "O", "O", "O", "O", "O", "O", "O", "O", "O", "O", "O", "O", "O", "O", "O", "O", "O", "O", "O", "O", "O", "O", "O", "O", "O", "Sn", "Sn", "Sn", "Sn", "Sn", "Sn", "Sn", "Sn", "Sn", "Sn", "Sn", "Pb", "Pb", "Pb", "Pb", "Pb", "Pb", "Pb", "Pb", "Pb", "Pb", "Pb", "O", "O", "O", "O", "O", "O", "O", "O", "O", "O", "O", "O", "O", "O", "O", "O", "O", "O", "O", "O", "O", "O", "O", "O", "O", "O", "O", "O", "O", "O", "O", "O", "O", "O", "O", "O", "O", "O", "O", "Ti", "Ti", "Ti", "Ti", "Ti", "Ti", "Ti", "Ti", "Ti", "Ti", "Ti", "Ti", "Ti", "Sr", "Sr", "Sr", "Sr", "Sr", "Sr", "Sr", "Sr", "Sr", "Sr", "Sr", "Sr", "Sr"], "cell": [[5.643, 0.0, 0.0], [0.0, 5.643, 0.0], [0.0, -0.178756, 47.994394]], "positions": [[1.305683, 1.399368, 47.924369], [1.131389, 1.623586, 8.243473], [1.131761, 1.559016, 16.622443], [3.952889, 1.067909, 8.444121], [3.96086, 1.006599, 16.802372], [1.583225, 4.150533, 47.877333], [1.690111, 4.445086, 8.243473], [1.687435, 4.374468, 16.556321], [4.511611, 3.889409, 8.444121], [4.518376, 3.818133, 16.770938], [0.226533, 5.509108, 2.118589], [0.217048, 5.561747, 10.429746], [0.207787, 5.383091, 18.777009], [2.624024, 2.894076, 2.072487], [2.604452, 2.740247, 10.429746], [2.610878, 2.787613, 18.775026], [1.713398, 1.079591, 4.230317], [1.690111, 1.035408, 12.616019], [1.70563, 0.943668, 20.954236], [4.533812, 1.664787, 4.029225], [4.511611, 1.591085, 12.415372], [4.517179, 1.53418, 20.739401], [1.124514, 3.904735, 4.296672], [1.131389, 3.856908, 12.616019], [1.136325, 3.798113, 21.026604], [3.944234, 4.492336, 4.086789], [3.952889, 4.412585, 12.415372], [3.924094, 4.366821, 20.809061], [5.4331, 5.658463, 6.257596], [5.425952, 5.529246, 14.601644], [3.03596, 2.699124, 6.248831], [3.038548, 2.707746, 14.601644], [2.997882, 2.64909, 22.925759], [0.0047, 0.003549, 0.078609], [0.0, 5.577998, 8.343797], [0.002964, 5.513538, 16.688409], [2.8215, 2.756498, 8.343797], [2.823625, 2.688462, 16.68781], [0.008784, 5.607615, 4.18489], [0.0, 5.545497, 12.515695], [-0.011628, 5.470146, 20.858587], [2.826947, 2.783909, 4.150351], [2.8215, 2.723997, 12.515695], [2.814322, 2.647644, 20.858393], [2.794084, 5.562009, 2.07266], [2.759022, 5.561747, 10.429746], [2.76158, 5.442747, 18.81249], [0.08361, 2.84577, 2.059135], [0.062478, 2.740247, 10.429746], [0.056775, 2.720749, 18.75303], [2.878051, 5.62827, 6.250988], [2.883978, 5.529246, 14.601644], [5.579972, 2.742241, 6.259455], [5.580522, 2.707746, 14.601644], [5.568756, 2.500564, 22.945576], [1.410347, 1.287772, 24.813343], [1.410666, 1.232084, 32.480379], [1.435288, 1.157925, 40.185227], [4.172322, 1.24055, 25.014711], [4.232166, 1.231904, 32.678929], [4.290127, 1.238954, 40.399441], [4.05838, 1.299532, 0.166899], [1.428749, 4.138704, 24.784522], [1.410834, 4.053584, 32.480379], [1.384516, 3.979854, 40.180808], [4.261465, 4.07991, 24.981891], [4.232334, 4.053404, 32.678929], [4.174053, 4.061044, 40.396991], [4.341139, 4.050723, 0.136849], [0.145048, 5.510478, 26.797381], [0.146539, 5.464274, 34.506497], [0.163788, 5.402601, 42.217371], [2.66216, 2.719638, 26.800148], [2.674961, 2.642775, 34.506497], [2.65594, 2.59216, 42.219212], [1.403826, 1.289434, 28.822848], [1.410666, 1.232084, 36.532614], [1.42309, 1.17482, 44.249626], [4.188068, 1.247683, 28.617252], [4.232166, 1.231904, 36.334064], [4.281679, 1.237657, 44.015296], [1.408129, 4.111159, 28.839176], [1.410834, 4.053584, 36.532614], [1.407243, 3.994469, 44.26147], [4.266806, 4.067796, 28.630806], [4.232334, 4.053404, 36.334064], [4.182416, 4.050896, 44.032457], [5.479187, 5.600089, 22.927685], [5.489308, 5.502117, 30.653761], [5.496461, 5.464214, 38.360182], [5.45383, 5.435283, 46.045232], [2.968904, 2.670235, 30.653522], [2.968039, 2.642715, 38.360182], [2.990855, 2.58976, 46.093073], [-0.006132, 5.322919, 24.876894], [0.0, 5.464244, 32.579654], [0.007027, 5.588831, 40.290661], [2.805242, 2.50966, 24.878551], [2.8215, 2.642744, 32.579654], [2.817003, 2.768574, 40.296018], [2.841991, 2.819023, 0.042358], [-0.002627, 5.330879, 28.725605], [0.0, 5.464244, 36.433339], [0.005467, 5.607322, 44.136929], [2.814725, 2.513319, 28.723532], [2.8215, 2.642744, 36.433339], [2.825751, 2.779384, 44.151223], [2.805681, 5.361386, 26.810942], [2.817383, 5.464196, 34.506497], [2.818817, 5.581545, 42.213457], [-0.001064, 2.53177, 26.800387], [0.004117, 2.642696, 34.506497], [0.005876, 2.761649, 42.21391], [2.803836, 5.379569, 22.972736], [2.827232, 5.415052, 30.668856], [2.825617, 5.464292, 38.360182], [2.831471, 5.54091, 46.062503], [5.633283, 2.590742, 30.667105], [5.638883, 2.642793, 38.360182], [5.650603, 2.71813, 46.065215]]}}, "run_times": ["r²SCAN relaxation of a strained layer in the DFT code, 4 runs (20 atoms): 23 to 55 s each on 16 vCPUs (AMD EPYC).", "r²SCAN bands and permittivity of a strained layer in the DFT code, 2 runs (20 atoms): 62 to 78 s each on 16 vCPUs (AMD EPYC).", "r²SCAN, HSE06, dielectric-dependent hybrid and spin–orbit levels of a strained layer in the DFT code, 2 runs (20 atoms): 100 to 104 s each on 16 vCPUs (AMD EPYC).", "r²SCAN relaxation of the superlattice (120 atoms): 560 s on 16 vCPUs (Intel Xeon)."]}